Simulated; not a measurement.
{"formula": "MoSe2", "space_group": "P6_3/mmc", "property": "the electronic and static permittivities, Born charges and optical vibrations at Γ", "method": {"name": "the dielectric response, starting from the crystal as relaxed in HSE06", "program": "our DFT code", "run_in": "HSE06", "as_run": ["Our DFT code calculated the response to a field and the vibrations at Γ by perturbation theory in HSE06, for the relaxed crystal."], "by_quantity": ["birefringence: HSE06, of the electrons alone, at long wavelengths; in size", "refractive index: HSE06, of the electrons alone, at long wavelengths"], "in_general": "Perturbation theory gives the electronic permittivity and, except in most magnets, the Born charges. Where it can't take the ground state's functional, another stands in. Harmonic vibrations give the ions' part. Against measurements, r²SCAN's electronic permittivity was typically 5% off (HSE06's 2%), at worst 31% high or 66% low, and the top frequency 3%. Across 120 crystals, r²SCAN's static permittivity was typically 4% off below 20, and 21% above. Our DFT code gives the electrons' response and force constants. A repeat uses VASP. Our own scripts take slopes where runs give only forces or Berry phases, impose symmetry and sum rules, find the modes, and apply Gonze and Lee's formulas."}, "notes": ["Our DFT code calculated the response to a field and the vibrations at Γ by perturbation theory in HSE06, for the relaxed crystal."], "caution": "Some of these results are doubtful; see the notes after them.", "values": {"electronic_permittivity": 10.56, "static_permittivity": 10.9, "refractive_index": 3.25, "birefringence": 1.665, "lowest_optical_vibration_at_Γ_in_cm⁻¹": 8, "highest_vibration_at_Γ_without_the_longitudinal_shift_in_cm⁻¹": 370, "highest_vibration_at_Γ_with_the_longitudinal_shift_in_cm⁻¹": 370}, "structure": {"cell": {"a": 3.282, "c": 14.598}, "sites": [["Mo", "2c", "1/3", "2/3", 0.25], ["Se", "4f", "1/3", "2/3", 0.637]], "relaxed_in": "HSE06", "starting_structure": "a calculated one from the Materials Project"}, "notes_on_the_results": {"notes": ["Electronic permittivity ε∞, with the ions held: 13.76 in the plane of a and b and 4.18 along c, with a mean of 10.56. Well below the gap and above the vibrations, the mean gives a refractive index of 3.250, and the birefringence is 1.665, with the lower index for a field along c.", "Born charges in e, as means over directions: Mo −1.42 (principal values −1.88, −1.88 and −0.50), Se +0.71 (principal values +0.25, +0.94 and +0.94).", "Static permittivity, with the ions free and the cell held: 14.2 in the plane of a and b and 4.20 along c, with a mean of 10.9. Of the 0.33 that the ions add to the mean, 0.32 comes from the vibration at 298 cm⁻¹ (kinetic energy 62% Mo and 38% Se). The polar vibrations' mean frequency, weighted by what each adds and taken over inverse squares, is 299 cm⁻¹.", "Optical vibrations at Γ, without the longitudinal shift, in cm⁻¹: 8 (×2), 11, 174 (×2), 175 (×2), 251, 251, 298* (×2), 298 (×2), 369*, 370. Those marked * are infrared-active. The lowest one's kinetic energy is 62% Se and 38% Mo, and the highest one's 62% Mo and 38% Se. With the field that a long polar wave brings, the highest frequency in any direction is 370 cm⁻¹.", "The lowest frequency is too near zero to tell whether the crystal would distort, since for such a vibration a real one under 20 cm⁻¹ can't be told from an imaginary one."], "on_the_method": {"caveats": ["The lowest frequency is too near zero to tell whether the crystal would distort, since for such a vibration a real one under 20 cm⁻¹ can't be told from an imaginary one."]}}, "run_times": {"this_calculation": ["Our DFT code, HSE06 DFPT Γ-point phonons with their ground state (6 atoms, 128 k-points): 92 s on 32 vCPUs (AMD EPYC).", "Our DFT code, HSE06 single point (6 atoms, 54 k-points): 46 s on 16 vCPUs (Intel Xeon).", "Our DFT code, HSE06 DFPT permittivity and Born charges with their ground state (6 atoms, 54 k-points, 1,344-point k-mesh for the field's response in a reduced basis, 16-point k-mesh for the exact exchange in that response): 21 min on 32 vCPUs (AMD EPYC).", "Together these used 12 vCPU-hours."]}}